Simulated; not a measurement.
{"formula": "Rb3HTe2O8", "space_group": "C2/m", "property": "effective masses", "method": {"name": "r²SCAN without spin–orbit coupling or phonons, as the bare bands' conductivity masses, averaged over each edge's carriers at 300 K", "program": "The DFT code and BoltzTraP2 26.3.1", "known_error": "We have no test on bands as narrow as its holes', whose masses depend strongly on the functional, and whose real carriers often hop as small polarons, while in our tests the electrons' masses of 12 semiconductors were 8% off HSE06's."}, "notes": ["A carrier's mass is the harmonic mean over directions.", "The distance to the next band is the least at one k-point, among the states within 0.1 eV of the edge.", "A density-of-states mass gives the effective density of states at 300 K, and can lie under the conductivity mass where a band isn't parabolic.", "Coordinates of k are in the reciprocal axes of the conventional cell.", "The remaining notes are on the crystal's structure and ground state.", "The gap in r²SCAN is typically 20 to 30% too narrow, by our tests."], "values": {"electron_mass_mₑ": 0.63, "electron_masses_by_direction_mₑ": {"at 19° from a": 0.59, "at 19° from the normal to the ab plane": 0.64, "along b": 0.66}, "electron_density_of_states_mass_mₑ": 0.61, "effective_density_of_conduction_states_at_300_K_per_cm3": 1.2e+19, "conduction_bottom_at": "Γ", "distance_to_the_next_conduction_band_eV": 1.04, "hole_mass_mₑ": 13, "hole_masses_by_direction_mₑ": {"along b": 9.7, "at 13° from c": 10, "at 13° from the normal to the bc plane": 30}, "hole_density_of_states_mass_mₑ": 11, "effective_density_of_valence_states_at_300_K_per_cm3": 8.8e+20, "valence_top_at": "zone-boundary point k = (0, 0, 0.5)", "distance_to_the_next_valence_band_eV": 0.04}, "structure": {"cell": {"a": 10.999, "b": 6.303, "c": 8.402, "beta": 114.91}, "sites": [["Rb", "2a", 0, 0, 0], ["Rb", "4i", 0.1973, 0, 0.6004], ["H", "2b", 0, 0.5, 0], ["Te", "4i", 0.4244, 0, 0.2363], ["O", "4i", 0.2689, 0, 0.2609], ["O", "4i", 0.3886, 0, 0.9978], ["O", "8j", 0.0218, 0.2608, 0.3201]], "relaxed_in": "r²SCAN", "starting_structure": "a calculated one, made by putting other elements into a structure from the Materials Project or the Crystallography Open Database and relaxing it with the learned potential PET-OMat"}, "ground_state": {"method": "r²SCAN", "program": "dft", "energy_above_hull_meV_per_atom": 57, "magnetic_order": "none"}, "run_times": {"this_property": ["r²SCAN single point with band energies, 5 runs (14 atoms, 45 k-points): from 5 s (bands at 58 k-points) to 37 s (bands at 320 k-points) on 16 vCPUs, summing to 79 s.", "BoltzTraP2, band interpolation and Boltzmann transport (14 atoms, 8 bands, 347 irreducible k-points): 8 s on 4 vCPUs (AMD EPYC).", "Together these used 22 vCPU-minutes."]}}